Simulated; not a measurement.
{"formula": "ZnIn2SeS3", "space_group": "P2/m", "property": "Bader charges", "method": {"name": "r²SCAN+rVV10, with Bader's analysis of the density", "program": "our DFT code", "known_error": "In our tests on over 100 crystals, our DFT code's and VASP's mean charges of an element differed by 0.01 e in the median, and by about 0.3 e at most, in perchlorates, where our DFT code's match a calculation with all the electrons."}, "notes": ["Sites are numbered by element in the order of the structure's list, and are given only where an element's atoms differ by 0.05 e or more.", "A Bader charge is not an oxidation state: in a salt it's usually smaller, and in an alloy it also counts how the atoms share the space.", "Our own script averages the atoms' charges, and gives any maximum of the density on a bond between two like atoms of a non-metal or metalloid to those atoms.", "The remaining notes are on the crystal's structure and ground state.", "The gap in r²SCAN+rVV10 is typically 20 to 30% too narrow, by our tests."], "values": {"mean_charges_e": {"Zn": 0.87, "In": 1.37, "Se": -0.76, "S": -0.95}, "charges_of_unlike_sites_e": {"In1": 1.46, "In2": 1.46, "In3": 1.29, "S1": -0.9, "S2": -0.97, "S3": -0.99}, "mean_basin_volumes_Å3": {"Zn": 14.0, "In": 17.2, "Se": 33.3, "S": 28.2}}, "structure": {"cell": {"a": 6.767, "b": 3.913, "c": 12.746, "beta": 99.95}, "sites": [["Zn", "2m", 0.235, 0, 0.7049], ["In", "1a", 0, 0, 0], ["In", "1e", 0.5, 0.5, 0], ["In", "2n", 0.2733, 0.5, 0.3124], ["Se", "2n", 0.3521, 0.5, 0.6216], ["S", "2m", 0.1041, 0, 0.3719], ["S", "2m", 0.2969, 0, 0.8918], ["S", "2n", 0.2013, 0.5, 0.1094]], "relaxed_in": "r²SCAN+rVV10", "starting_structure": "a calculated one, made by putting other elements into a structure from the Materials Project or the Crystallography Open Database and relaxing it with the learned potential PET-OMat"}, "ground_state": {"method": "r²SCAN+rVV10", "program": "our DFT code", "energy_above_hull_meV_per_atom": 13, "magnetic_order": "none"}, "run_times": {"this_property": ["Our DFT code, r²SCAN+rVV10 single point with Bader charges (14 atoms, 120 k-points): 16 s on 16 vCPUs (AMD EPYC)."]}}